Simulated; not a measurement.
{"formula": "BaCaIn2I6", "space_group": "R3", "property": "relaxed structure and formation energy", "method": {"name": "r²SCAN+rVV10", "program": "our DFT code"}, "notes": ["A learned potential took the relaxation's first steps, and DFT finished it. No distortion of lower symmetry was looked for, except any that an order of spins or orbitals brings, so the crystal may be unstable against one.", "The values with spin–orbit coupling rest on a further run, with no atom moved. All the others leave it out. In our tests on six compounds, our DFT code and VASP differed by 0.01 eV per atom on average in the coupling's effect on the formation energy.", "The hull is built from a list of measured and predicted phases of these elements, in the same method. Most of those were relaxed by a learned potential and then loosely by DFT, which in a few left the potential's cell as it was.", "A label such as In1 counts that element's sites, in the structure's order.", "The formation energy is relative to bcc Ba, fcc Ca, fcc In and solid I₂.", "Our list of phases has no other structure of this formula, so none was compared.", "The gap of a halide in r²SCAN+rVV10 is typically 25 to 35% too narrow, by our tests.", "With spin–orbit coupling a gap in r²SCAN+rVV10 is usually too narrow, so it needn't be nearer the real one than the gap without."], "structure": {"cell": {"a": 8.62, "c": 21.469}, "sites": [["Ba", "3a", 0, 0, 0], ["Ca", "3a", 0, 0, 0.4934], ["In", "3a", 0, 0, 0.2883], ["In", "3a", 0, 0, 0.797], ["I", "9b", 0.0023, 0.3825, 0.234], ["I", "9b", 0.0536, 0.6751, 0.068]], "relaxed_in": "r²SCAN+rVV10", "before_relaxation": {"source": "a calculated one from the Alexandria database", "space_group": "R3", "cell": {"a": 8.649, "c": 22.576}, "sites": [["Ba", "3a", 0, 0, 0], ["Ca", "3a", 0, 0, 0.4968], ["In", "3a", 0, 0, 0.2995], ["In", "3a", 0, 0, 0.8031], ["I", "9b", 0.0014, 0.3785, 0.2358], ["I", "9b", 0.0559, 0.6837, 0.0744]]}}, "values": {"formation_energy_eV_per_atom": -1.305, "energy_above_hull_meV_per_atom": 87, "cohesive_energy_eV_per_atom": 3.15, "band_gap_eV": 3.09, "gap_is_direct": false, "least_direct_gap_eV": 3.26, "density_g_per_cm3": 4.21, "volume_Å3_per_atom": 46.05, "magnetic_order": "none", "formation_energy_with_spin_orbit_eV_per_atom": -1.287, "band_gap_with_spin_orbit_eV": 2.97, "least_direct_gap_with_spin_orbit_eV": 3.09, "dimensions_of_bonding": 3, "is_polar": true, "nearest_neighbours_Å": {"Ca–I": 3.11, "Ba–I": 3.39, "In–I": 3.43}, "neighbours": {"Ba": "6 I (3 at 3.39 and 3 at 3.45 Å) [BaI₆ octahedron, angles 85 to 103°]", "Ca": "6 I (3 at 3.11 and 3 at 3.15 Å) [CaI₆ octahedron, angles 85 to 96°]", "In1": "6 I (3 at 3.45 and 3 at 3.49 Å) [InI₆ octahedron, angles 76 to 109°]", "In2": "6 I (3 at 3.43 and 3 at 3.50 Å) [InI₆ octahedron, angles 76 to 106°]", "I1": "1 Ca at 3.11 Å, 1 Ba at 3.45 Å and 2 In at 3.49 and 3.50 Å", "I2": "1 Ca at 3.15 Å, 1 Ba at 3.39 Å and 2 In at 3.43 and 3.45 Å"}, "lowest_mixture_of_other_formulas": [{"formula": "InI", "space_group": "Cmcm", "share_of_atoms": 0.4, "formation_energy_eV_per_atom": -0.522, "structure_is_from": "the Materials Project"}, {"formula": "CaI2", "space_group": "P-3m1", "share_of_atoms": 0.3, "formation_energy_eV_per_atom": -1.849, "structure_is_from": "the Materials Project"}, {"formula": "BaI2", "space_group": "Pnma", "share_of_atoms": 0.3, "formation_energy_eV_per_atom": -2.096, "structure_is_from": "the Materials Project"}], "energy_above_that_mixture_meV_per_atom": 87}, "notes_on_the_results": {"notes": ["Through its 6 I, Ba shares a face with 1 In, edges with 3 In, and corners with 6 Ca and 3 In. Through its 6 I, Ca shares a face with 1 In, edges with 3 In, and corners with 6 Ba and 3 In. Through its 6 I, In1 shares a face with 1 Ca, edges with 3 Ba, and corners with 3 Ca and 6 In (In–I–In 119 to 130°). Through its 6 I, In2 shares a face with 1 Ba, edges with 3 Ca, and corners with 3 Ba and 6 In (In–I–In 119 to 130°).", "No moments survive from a start with parallel spins.", "The band gap is indirect, from Γ to a point near k = (0.07, 0.2, 1.47). The least direct gap lies at a point near k = (0.09, 0, 0.13). Here k is in the reciprocal axes of the conventional cell."], "on_the_method": {"known_error": "On compounds with a large volume per atom in our tests, it missed measured formation enthalpies by 0.06 eV per atom and volumes by 1.7% on average. Its competing phases and elements may have used any of our builds. Put on one zero, their energies agreed within 0.13 meV per atom in nine of ten, but about one magnetic run in fifty ended in another state."}}, "run_times": {"relaxation_and_ground_state": ["The learned potential PET-MAD, first guess at the structure, which DFT may not use (10 atoms): 9 s on 4 vCPUs (AMD EPYC).", "Our DFT code, r²SCAN+rVV10 single point, 2 runs (10 atoms): 12 s (16 k-points) and 30 s (25 k-points, spin-polarised) on 4 vCPUs (Intel Xeon).", "Our DFT code, r²SCAN+rVV10 relaxation, 2 runs (10 atoms): 12 s (98 k-points, 2 steps) and 31 s (25 k-points, 8 steps) on 16 vCPUs.", "Our DFT code, r²SCAN+rVV10 single point with band energies, 3 runs (10 atoms, 3×3×3 k-mesh): from 13 s (bands at 44 k-points) to 20 s (bands at 37 k-points) on 16 vCPUs (Intel Xeon), summing to 52 s.", "Our DFT code, r²SCAN+rVV10 single point with band energies (10 atoms, 3×3×3 k-mesh, bands at 15 k-points): 22 s on 4 vCPUs (Intel Xeon).", "Our DFT code, r²SCAN+rVV10+SOC single point with band energies, 2 runs (10 atoms, 16 k-points): 12 s (bands at 11 k-points) and 19 s (with a search for the band edges over many further k-points) on 16 vCPUs (Intel Xeon).", "Together these used 38 vCPU-minutes."]}}